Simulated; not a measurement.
{"material": "P6₃/mmc Cr₂AlC(10-10) on Fm-3m LaSe(100)", "family": "joints between two conductors", "design": {"substrate": "LaSe", "film": "Cr2AlC", "fit": 1}, "method": "One abrupt interface between two stoichiometric slabs in vacuum, at 0 K, with the film strained to the substrate. Each crystal was relaxed beforehand in r²SCAN+rVV10 in VASP. The learned potential PET-MAD ranked its faces and endings, and with D3 chose the arrangement, and but for a ferromagnet set the film's thinning and inner displacements and each slab's far face, which DFT holds as they are. r²SCAN+rVV10 in our DFT code (PAW, 480 eV, dipole correction) relaxed up to 6 Å on each side of the interface, and the same atoms of each slab alone, for up to three pairs of endings. The values are those of the pair with the highest work of separation less what its two cuts cost in the potential.", "check_against_measurements": {"summary": "The works were compared with published values for 30 pairs. The 6 pairs of solid elements, whose values rest on estimated surface energies, were 0.27 J/m² off (root mean square), but the 24 of a metal on a carbide, nitride or boride, mostly measured as liquid drops and then raised by 28% (the median by which the solid metals' calculated surface energies exceed their liquids' measured surface tensions), were 1.3 J/m² too high on average, and their differences hardly beat predicting none (1.15 against 1.26 J/m²). The work functions of 41 faces, nearly all of elements, were 0.31 eV off, and 0.11 eV too low on average. Works between other compounds, and the distance, are unchecked. About a fifth of the library was added after this comparison: most of its magnets, ordered alloys and semimetals, every crystal of over 24 atoms, and those with Pr, Nd or a noble gas.", "properties": {"work of separation": {"bar": "missed, with an error in a change of 1.18 J/m², against a bar of 0.45 and 1.44 for predicting no change", "least_change_taken_as_resolved": "1.45 J/m²"}, "contact potential": {"bar": "missed, with an error in a change of 0.41 eV, against a bar of 0.30 and 0.82 for predicting no change", "least_change_taken_as_resolved": "0.45 eV"}}}, "warnings": ["Nothing tests whether the two crystals would react, or whether this interface could be grown. Other faces, endings or oxygen contents can give very different values."], "substrate": {"formula": "LaSe", "space_group": "Fm-3m", "lattice_lengths_A": [6.083, 6.083, 6.083], "face": "(100)", "cells_in_the_ending": 1, "outer_planes_before_relaxing": "LaSe, LaSe at 3.0 Å", "bare_work_function_eV": 2.26}, "film": {"formula": "Cr2AlC", "space_group": "P6_3/mmc", "lattice_lengths_A": [2.824, 2.824, 12.603], "face": "(10-10)", "cells_in_the_ending": 1, "outer_planes_before_relaxing": "Al, Cr₂ at 0.8 Å, C₂ at 1.6 Å, Cr₂Al at 2.4 Å", "bare_work_function_eV": 4.45}, "fit": "3 cells of Cr₂AlC(10-10) on 6 of LaSe(100), with [1-210] along [011], in 111.0 Å² and 168 atoms; the film is strained by +2.4% and +1.5% in the plane and −0.4% along its normal", "values": {"work_of_separation_J_per_m2": 1.36, "shortest_distance_across_A": 2.57, "contact_potential_eV": 2.19}, "standard_errors": {}, "definitions": {"work_of_separation_J_per_m2": "The energy to part the interface into two relaxed slabs, with the film still strained.", "shortest_distance_across_A": "The shortest distance between an atom of the substrate and one of the film.", "contact_potential_eV": "The film's work function less the substrate's, on the bare faces that join."}, "search": ["the learned potential PET-MAD, with D3's dispersion, relaxed 32 placings, and has a work of separation of 1.33 J/m² for this one", "LaSe ends, before relaxing and in one cell of its face, in LaSe, LaSe at 3.0 Å", "Cr₂AlC ends, before relaxing and in one cell of its face, in Al, Cr₂ at 0.8 Å, C₂ at 1.6 Å, Cr₂Al at 2.4 Å"], "other_endings": [], "bonding": "shortest distance across 2.57 Å (Cr–Se, the film's atom first); contacts within 1.17 times their covalent radii and 0.7 Å of both atoms' shortest: Cr–Se 3.6 per nm² at 2.57–2.60 Å, C–La 5.4 per nm² at 2.59–2.78 Å, Al–La 2.7 per nm² at 2.79–2.94 Å, Cr–La 6.3 per nm² at 2.88–3.35 Å", "structure": {"cell_A": [[8.603, 0.0, 0.0], [0.0, 12.905, 0.0], [0.0, 0.0, 38.4]], "symbols": "La Se La Se La Se La Se La Se La Se La Se La Se La Se La Se La Se La Se La Se La Se La Se La Se La Se La Se La Se La Se La Se La Se La Se La Se Al Cr Cr C C Cr Cr Al Cr Cr Al C C Cr Cr Al Cr Cr Al C C Cr Cr Al Cr Cr Al C C Cr Cr Al Cr Cr Al C C Cr Cr Al Al Cr Cr C C Cr Cr Al Cr Cr Al C C Cr Cr Al Cr Cr Al C C Cr Cr Al Cr Cr Al C C Cr Cr Al Cr Cr Al C C Cr Cr Al Al Cr Cr C C Cr Cr Al Cr Cr Al C C Cr Cr Al Cr Cr Al C C Cr Cr Al Cr Cr Al C C Cr Cr Al Cr Cr Al C C Cr Cr Al", "substrate_atoms": 48, "positions_from_the_learned_potential_A": [[2.15, 2.16, 7.77], [8.6, 0.01, 7.48], [8.6, 0.0, 10.63], [2.15, 2.15, 10.67], [2.13, 2.14, 13.74], [0.0, 0.02, 13.79], [8.6, 12.76, 17.61], [2.11, 2.12, 16.82], [2.15, 6.46, 7.77], [8.6, 4.31, 7.48], [8.6, 4.3, 10.63], [2.15, 6.46, 10.67], [2.15, 6.43, 13.66], [0.0, 4.29, 13.81], [8.6, 4.37, 17.44], [2.2, 6.38, 16.66], [2.15, 10.76, 7.77], [8.6, 8.61, 7.48], [8.6, 8.61, 10.63], [2.15, 10.76, 10.67], [2.15, 10.8, 13.65], [8.6, 8.61, 13.55], [0.01, 8.76, 16.44], [2.28, 10.9, 16.64], [6.45, 2.16, 7.77], [4.3, 0.01, 7.48], [4.3, 0.0, 10.63], [6.45, 2.15, 10.67], [6.47, 2.14, 13.74], [4.3, 0.05, 13.78], [4.3, 0.04, 17.48], [6.49, 2.12, 16.82], [6.45, 6.46, 7.77], [4.3, 4.31, 7.48], [4.3, 4.3, 10.63], [6.45, 6.46, 10.67], [6.46, 6.43, 13.66], [4.3, 4.27, 13.81], [4.3, 4.28, 17.15], [6.39, 6.39, 16.66], [6.45, 10.76, 7.77], [4.3, 8.61, 7.48], [4.3, 8.61, 10.63], [6.45, 10.76, 10.67], [6.45, 10.8, 13.65], [4.3, 8.61, 13.58], [4.3, 8.6, 16.5], [6.32, 10.89, 16.64], [4.28, 1.86, 30.92], [5.71, 3.93, 30.05], [5.72, 12.7, 30.06], [4.28, 11.49, 29.63], [4.28, 5.14, 29.63], [5.72, 6.09, 28.7], [5.72, 10.55, 28.7], [5.71, 1.86, 28.6], [4.28, 4.02, 27.89], [4.28, 12.61, 27.9], [4.28, 8.32, 28.09], [5.71, 11.51, 27.1], [5.72, 5.12, 27.1], [7.15, 6.2, 26.3], [7.15, 10.44, 26.3], [7.15, 1.86, 26.24], [5.72, 4.01, 25.49], [5.71, 12.62, 25.48], [5.71, 8.32, 25.54], [4.28, 11.54, 24.71], [4.28, 5.09, 24.71], [5.71, 6.18, 23.9], [5.71, 10.46, 23.89], [5.7, 1.86, 23.81], [4.28, 4.01, 23.07], [4.28, 12.63, 23.08], [4.28, 8.31, 23.28], [5.7, 11.56, 22.27], [5.7, 5.07, 22.27], [7.17, 6.14, 21.5], [7.16, 10.5, 21.49], [7.13, 1.88, 21.32], [5.72, 4.08, 20.66], [5.72, 12.59, 20.68], [5.83, 8.32, 21.15], [4.28, 11.62, 19.71], [4.28, 5.03, 19.69], [5.79, 6.21, 19.19], [5.8, 10.5, 19.14], [4.28, 8.38, 19.28], [7.15, 1.86, 30.92], [8.58, 3.93, 30.05], [8.58, 12.7, 30.06], [7.15, 11.49, 29.63], [7.15, 5.14, 29.63], [8.58, 6.09, 28.7], [8.58, 10.55, 28.7], [8.58, 1.86, 28.6], [7.15, 4.02, 27.89], [7.15, 12.61, 27.9], [7.15, 8.32, 28.09], [8.58, 11.51, 27.1], [8.58, 5.12, 27.1], [1.41, 6.2, 26.3], [1.41, 10.44, 26.3], [1.41, 1.86, 26.24], [8.59, 4.01, 25.49], [8.58, 12.62, 25.48], [8.58, 8.32, 25.54], [7.15, 11.54, 24.71], [7.15, 5.09, 24.71], [8.58, 6.17, 23.91], [8.58, 10.46, 23.91], [8.58, 1.86, 23.82], [7.13, 3.99, 23.1], [7.13, 12.64, 23.1], [7.17, 8.31, 23.32], [8.58, 11.59, 22.32], [8.58, 5.04, 22.31], [1.4, 6.14, 21.5], [1.4, 10.5, 21.48], [1.43, 1.88, 21.32], [8.59, 4.04, 20.71], [8.58, 12.63, 20.76], [8.58, 8.34, 21.12], [7.18, 11.69, 19.75], [7.18, 5.0, 19.73], [8.58, 6.37, 19.53], [8.58, 10.35, 19.5], [7.09, 8.35, 18.92], [1.41, 1.86, 30.92], [2.85, 3.93, 30.05], [2.85, 12.7, 30.06], [1.41, 11.49, 29.63], [1.41, 5.14, 29.63], [2.85, 6.09, 28.7], [2.85, 10.55, 28.7], [2.85, 1.86, 28.6], [1.42, 4.02, 27.89], [1.41, 12.61, 27.9], [1.41, 8.32, 28.09], [2.85, 11.51, 27.1], [2.85, 5.12, 27.1], [4.28, 6.2, 26.3], [4.28, 10.44, 26.3], [4.28, 1.86, 26.24], [2.85, 4.01, 25.49], [2.85, 12.62, 25.48], [2.85, 8.32, 25.54], [1.41, 11.54, 24.71], [1.41, 5.09, 24.71], [2.85, 6.18, 23.9], [2.85, 10.46, 23.89], [2.86, 1.87, 23.81], [1.43, 3.99, 23.1], [1.43, 12.64, 23.1], [1.39, 8.31, 23.32], [2.87, 11.56, 22.26], [2.87, 5.07, 22.26], [4.28, 6.19, 21.39], [4.28, 10.45, 21.38], [4.28, 1.87, 21.28], [2.85, 4.08, 20.66], [2.84, 12.58, 20.68], [2.74, 8.32, 21.16], [1.38, 11.69, 19.75], [1.39, 5.0, 19.73], [2.78, 6.21, 19.19], [2.76, 10.5, 19.13], [1.46, 8.34, 18.95]], "relaxed_positions_A": [[2.15, 2.16, 7.77], [8.6, 0.01, 7.48], [8.6, 0.0, 10.63], [2.15, 2.15, 10.67], [2.13, 2.14, 13.72], [-0.0, 0.01, 13.78], [8.6, 12.77, 17.7], [2.1, 2.09, 16.79], [2.15, 6.46, 7.77], [8.6, 4.31, 7.48], [8.6, 4.3, 10.63], [2.15, 6.46, 10.67], [2.14, 6.42, 13.66], [-0.0, 4.28, 13.81], [8.6, 4.28, 17.54], [2.2, 6.34, 16.65], [2.15, 10.76, 7.77], [8.6, 8.61, 7.48], [8.6, 8.61, 10.63], [2.15, 10.76, 10.67], [2.15, 10.79, 13.65], [8.6, 8.61, 13.58], [-0.0, 8.71, 16.5], [2.27, 10.89, 16.64], [6.45, 2.16, 7.77], [4.3, 0.01, 7.48], [4.3, 0.0, 10.63], [6.45, 2.15, 10.67], [6.46, 2.14, 13.72], [4.3, 0.03, 13.77], [4.29, 0.05, 17.56], [6.49, 2.09, 16.79], [6.45, 6.46, 7.77], [4.3, 4.31, 7.48], [4.3, 4.3, 10.63], [6.45, 6.46, 10.67], [6.45, 6.42, 13.66], [4.3, 4.26, 13.82], [4.29, 4.23, 17.19], [6.39, 6.34, 16.65], [6.45, 10.76, 7.77], [4.3, 8.61, 7.48], [4.3, 8.61, 10.63], [6.45, 10.76, 10.67], [6.44, 10.79, 13.65], [4.3, 8.6, 13.58], [4.29, 8.58, 16.5], [6.31, 10.89, 16.64], [4.28, 1.87, 30.96], [5.72, 3.94, 30.1], [5.72, 12.7, 30.1], [4.29, 11.5, 29.67], [4.28, 5.15, 29.67], [5.72, 6.1, 28.74], [5.72, 10.55, 28.74], [5.72, 1.87, 28.64], [4.29, 4.03, 27.94], [4.29, 12.62, 27.94], [4.28, 8.33, 28.13], [5.72, 11.52, 27.14], [5.72, 5.13, 27.14], [7.15, 6.21, 26.34], [7.15, 10.45, 26.34], [7.15, 1.87, 26.29], [5.72, 4.02, 25.53], [5.72, 12.63, 25.53], [5.72, 8.32, 25.58], [4.28, 11.55, 24.75], [4.29, 5.1, 24.75], [5.72, 6.16, 23.92], [5.71, 10.49, 23.92], [5.71, 1.87, 23.81], [4.29, 4.03, 23.11], [4.28, 12.63, 23.11], [4.29, 8.33, 23.34], [5.71, 11.59, 22.28], [5.71, 5.07, 22.28], [7.16, 6.16, 21.54], [7.16, 10.51, 21.54], [7.14, 1.88, 21.22], [5.71, 4.11, 20.66], [5.72, 12.56, 20.68], [5.81, 8.33, 21.2], [4.28, 11.56, 19.75], [4.29, 5.09, 19.72], [5.77, 6.24, 19.17], [5.79, 10.45, 19.13], [4.28, 8.36, 19.28], [7.15, 1.87, 30.96], [8.59, 3.94, 30.1], [8.59, 12.7, 30.1], [7.15, 11.5, 29.67], [7.15, 5.15, 29.67], [8.59, 6.1, 28.74], [8.59, 10.55, 28.74], [8.59, 1.87, 28.64], [7.16, 4.03, 27.94], [7.15, 12.62, 27.94], [7.15, 8.33, 28.13], [8.59, 11.52, 27.14], [8.59, 5.13, 27.14], [1.42, 6.21, 26.34], [1.42, 10.45, 26.34], [1.42, 1.87, 26.29], [8.59, 4.02, 25.53], [8.59, 12.63, 25.53], [8.59, 8.32, 25.58], [7.15, 11.55, 24.75], [7.15, 5.1, 24.75], [8.59, 6.16, 23.94], [8.59, 10.49, 23.94], [8.59, 1.87, 23.81], [7.14, 4.01, 23.14], [7.14, 12.65, 23.15], [7.18, 8.33, 23.36], [8.59, 11.6, 22.33], [8.59, 5.05, 22.32], [1.41, 6.16, 21.54], [1.41, 10.5, 21.54], [1.43, 1.88, 21.22], [8.59, 4.09, 20.7], [8.59, 12.58, 20.73], [8.58, 8.34, 21.14], [7.18, 11.62, 19.79], [7.18, 5.06, 19.77], [8.59, 6.42, 19.47], [8.59, 10.3, 19.45], [7.07, 8.34, 18.98], [1.42, 1.87, 30.96], [2.85, 3.94, 30.1], [2.85, 12.7, 30.1], [1.42, 11.5, 29.67], [1.42, 5.15, 29.67], [2.85, 6.1, 28.74], [2.85, 10.55, 28.74], [2.85, 1.87, 28.64], [1.42, 4.03, 27.94], [1.42, 12.62, 27.94], [1.42, 8.33, 28.13], [2.85, 11.52, 27.14], [2.85, 5.13, 27.14], [4.29, 6.21, 26.34], [4.29, 10.45, 26.34], [4.28, 1.87, 26.29], [2.85, 4.02, 25.53], [2.85, 12.63, 25.53], [2.85, 8.32, 25.58], [1.42, 11.55, 24.75], [1.42, 5.1, 24.75], [2.85, 6.16, 23.92], [2.85, 10.49, 23.92], [2.86, 1.87, 23.81], [1.43, 4.01, 23.14], [1.43, 12.65, 23.15], [1.39, 8.33, 23.36], [2.86, 11.58, 22.28], [2.86, 5.07, 22.28], [4.29, 6.2, 21.46], [4.29, 10.47, 21.45], [4.28, 1.87, 21.16], [2.86, 4.11, 20.66], [2.85, 12.56, 20.68], [2.77, 8.33, 21.21], [1.39, 11.61, 19.79], [1.39, 5.07, 19.77], [2.8, 6.24, 19.17], [2.78, 10.45, 19.13], [1.5, 8.34, 18.99]], "largest_force_eV_per_A": 0.032}, "run_times": ["structure search with the learned potential PET-MAD and D3 (168 atoms): 268 s on 16 vCPUs (AMD EPYC).", "r²SCAN+rVV10 relaxation of a slab in our DFT code, 3 runs (48 to 168 atoms): 26 to 735 s each on 16 vCPUs (AMD EPYC, Intel Xeon).", "r²SCAN+rVV10 single point of a slab in our DFT code, 3 runs (48 to 168 atoms): 68 to 516 s each on 16 vCPUs (AMD EPYC)."]}